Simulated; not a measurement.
{"formula": "Ag2CuFeF7", "space_group": "C2/c", "property": "relaxed structure and formation energy", "method": {"name": "r²SCAN+U (U = 3 eV on Cu and 2.5 eV on Fe)", "program": "dft", "known_error": "On oxides, oxysalts and halides of mono- and divalent Cu in our tests, each left out of the fit of its elements' energies, it missed measured formation enthalpies by 0.02 eV per atom on average. Its competing phases and elements may have used one too. Put on one zero, their energies agreed within 0.13 meV per atom in nine of ten, but about one magnetic run in fifty ended in another state."}, "notes": ["A learned potential took the relaxation's first steps, and DFT finished it. No distortion of lower symmetry was looked for, except any that an order of spins or orbitals brings, so the crystal may be unstable against one.", "The hull is built from a list of measured and predicted phases of these elements, in the same method. Most of those were relaxed by a learned potential and then loosely by DFT, which in a few left the potential's cell as it was.", "The energies of the metals with a U, and of O₂, F₂ and Cl₂, each have a shift that is fitted to measured formation enthalpies.", "In our tests on fluorides of Cr and Co, the method favoured the metal's higher valence by about 0.2 eV per metal atom, which bears on the energy above the hull.", "A label such as Ag1 counts that element's sites, in the structure's order.", "The formation energy is relative to fcc Ag, Cu's fitted energy, Fe's fitted energy and F₂'s fitted energy.", "In our tests on five chlorides and bromides, the gap in r²SCAN with a U was up to 1.5 eV too narrow. We have tested no fluoride, whose gap may be several eV too narrow.", "r²SCAN+U can choose the wrong magnetic order, or give one to a crystal that really has none.", "Where Cu is beyond divalent, the gap and the moments can be false: r²SCAN with a U gave both to LaCuO₃, whose films are paramagnetic metals (Wang et al., arXiv:2504.07369, 2025).", "With a U, an order of the d orbitals can distort a crystal far more than it really does."], "caution": "Some of these results are doubtful; see the notes after them.", "values": {"formation_energy_eV_per_atom": -1.91, "energy_above_hull_meV_per_atom": 7, "band_gap_eV": 1.73, "gap_is_direct": false, "least_direct_gap_eV": 1.77, "density_g_per_cm3": 5.3, "volume_Å3_per_atom": 13.34, "magnetic_order": "antiferromagnetic", "kind_of_order_is_decided_in_this_method": true, "net_moment_μB_per_formula_unit": 0.0, "dimensions_of_bonding": 3, "is_polar": false, "nearest_neighbours_Å": {"Cu–F": 1.9, "Fe–F": 1.91, "Ag–F": 2.32}, "neighbours": {"Ag1": "6 F (2 at 2.38, 2 at 2.63 and 2 at 2.64 Å) [2 more F at 2.93 Å]", "Ag2": "6 F (2 at 2.32, 2 at 2.56 and 2 at 2.62 Å) [2 more F at 2.93 Å]", "Cu": "6 F (2 at 1.90, 2 at 1.99 and 2 at 2.21 Å) [CuF₆ octahedron, uneven bonds, angles 81 to 99°]", "Fe": "6 F (2 at 1.91, 2 at 1.93 and 2 at 1.96 Å) [FeF₆ octahedron]", "F1": "2 Fe at 1.96 Å (149° apart)", "F2": "1 Fe at 1.91 Å, 1 Cu at 2.21 Å (Fe–F–Cu 132°) and 2 Ag at 2.56 and 2.63 Å", "F3": "1 Fe at 1.93 Å, 1 Cu at 1.99 Å (Fe–F–Cu 139°) and 1 Ag at 2.62 Å", "F4": "1 Cu at 1.90 Å and 3 Ag (1 at 2.32, 1 at 2.38 and 1 at 2.64 Å)"}, "shortest_distances_of_other_pairs_Å": {"Ag–Ag": 3.67, "Ag–Cu": 3.67, "Ag–Fe": 3.67, "Cu–Fe": 3.67, "Fe–Fe": 3.77}, "lowest_mixture_of_other_formulas": [{"formula": "Ag2FeF5", "space_group": "Immm", "share_of_atoms": 0.727, "formation_energy_eV_per_atom": -1.932, "structure_is_by_analogy": true}, {"formula": "CuF2", "space_group": "P2_1/c", "share_of_atoms": 0.273, "formation_energy_eV_per_atom": -1.878, "structure_is_from": "the Materials Project"}], "energy_above_that_mixture_meV_per_atom": 7}, "structure": {"cell": {"a": 12.622, "b": 7.488, "c": 7.543, "beta": 124.56}, "sites": [["Ag", "4a", 0, 0, 0], ["Ag", "4c", 0.25, 0.25, 0], ["Cu", "4d", 0.25, 0.25, 0.5], ["Fe", "4b", 0, 0.5, 0], ["F", "4e", 0, 0.5705, 0.25], ["F", "8f", 0.1167, 0.3083, 0.1528], ["F", "8f", 0.1411, 0.3363, 0.5957], ["F", "8f", 0.1577, 0.0316, 0.4231]], "relaxed_in": "r²SCAN+U (U = 3 eV on Cu and 2.5 eV on Fe)", "before_relaxation": {"source": "a guess, made by putting other elements into another crystal's structure, and relaxing or resizing it with learned potentials", "space_group": "Imma", "cell": {"a": 7.479, "b": 10.376, "c": 7.507}, "sites": [["Ag", "4a", 0, 0, 0], ["Ag", "4c", 0.25, 0.25, 0.25], ["Cu", "4b", 0, 0, 0.5], ["Fe", "4d", 0.25, 0.25, 0.75], ["F", "4e", 0, 0.25, 0.8322], ["F", "8h", 0, 0.0934, 0.2825], ["F", "16j", 0.2084, 0.1208, 0.5728]]}}, "notes_on_the_results": {"notes": ["The crystal's relaxation began in space group Imma with 22 atoms in the primitive cell, and didn't keep that symmetry.", "Through its 6 F, Ag1 shares edges with 4 Ag and 2 Cu, and corners with 2 Ag (Ag–F–Ag 99°), 2 Cu and 2 Fe. Through its 6 F, Ag2 shares edges with 2 Ag and 2 Cu, and corners with 2 Ag (Ag–F–Ag 99°), 2 Cu and 4 Fe. Through its 6 F, Cu shares edges with 4 Ag, and corners with 4 Ag and 4 Fe. Through its 6 F, Fe shares corners with 6 Ag, 4 Cu and 2 Fe (Fe–F–Fe 149°).", "Another structure of this formula, one built by analogy with a form of Ag₂NiFeF₇, in space group Imma, lies 2 meV per atom above the crystal, which counts as a tie, and has nearly the same volume.", "Occupations of the d shells' natural orbitals, out of 1 for each spin, with U = 3 eV on Cu and 2.5 eV on Fe: Cu, majority 1.00 × 2, 0.99 × 3 and minority 1.00 × 2, 0.99 × 2, 0.21; Fe, majority 0.99 × 5 and minority 0.22, 0.19, 0.09, 0.08, 0.07.", "The electrons with a U may settle in several states, and this is the lowest that a search found in this cell. The orbitals with a U have less symmetry than the starting structure, and the atoms were free to follow.", "The band gap is indirect, from the zone-boundary point k = (0, 0, 0.5) to the zone-boundary point k = (1, 0, −0.5). The least direct gap lies at the zone-boundary point k = (0, 0, 0.5). Here k is in the reciprocal axes of the conventional cell."]}, "run_times": {"relaxation_and_ground_state": ["The learned potential PET-OMat, first guess at the structure, which DFT may not use (22 atoms): 14 s on 4 vCPUs (AMD EPYC).", "r²SCAN+U single point, 13 runs (22 atoms, spin-polarised): from 17 s (3×3×3 k-mesh, light settings) to 30 s (3×3×3 k-mesh) on 4 vCPUs (AMD EPYC), summing to 4.8 min.", "r²SCAN+U single point, 12 runs (spin-polarised): from 12 s (22 atoms, 3×3×3 k-mesh, light settings) to 94 s (88 atoms, 16 k-points, light settings) on 16 vCPUs (AMD EPYC), summing to 9.4 min.", "r²SCAN+U search for the lowest filling of the orbitals, 3 runs (22 atoms, 2×2×2 k-mesh, spin-polarised, light settings): 27 s to 1.9 min each on 4 vCPUs (AMD EPYC), summing to 3.6 min.", "r²SCAN+U relaxation, 5 runs (22 atoms, spin-polarised): from 14 s (5×5×5 k-mesh, 2 steps) to 33 s (3×3×3 k-mesh, 9 steps) on 16 vCPUs, summing to 1.9 min.", "r²SCAN+U single point (22 atoms, 3×3×3 k-mesh, light settings): 23 s on 4 vCPUs (AMD EPYC).", "r²SCAN+U single point (22 atoms, 3×3×3 k-mesh, light settings): 50 s on 16 vCPUs (AMD EPYC).", "r²SCAN+U single point with band energies, 2 runs (22 atoms, 5×5×5 k-mesh, spin-polarised): 47 s (bands at 67 k-points) and 67 s (bands at 132 k-points) on 16 vCPUs (AMD EPYC).", "Together these used 4.3 vCPU-hours."]}}